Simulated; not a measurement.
{"formula": "Ag4Au3", "space_group": "C2/m", "property": "Bader charges", "method": {"name": "r²SCAN, with Bader's analysis of the density", "program": "our DFT code", "known_error": "In our tests on over 100 crystals, our DFT code's and VASP's mean charges of an element differed by 0.01 e in the median, and by about 0.3 e at most, in perchlorates, where our DFT code's match a calculation with all the electrons."}, "notes": ["A Bader charge is not an oxidation state: in a salt it's usually smaller, and in an alloy it also counts how the atoms share the space.", "Our own script averages the atoms' charges, and gives any maximum of the density on a bond between two like atoms of a non-metal or metalloid to those atoms.", "Electrons between the atoms, as in an electride, count as an atom's unless the density has a maximum there.", "The values leave out spin–orbit coupling."], "caution": "The crystal's structure or ground state is in some doubt; see the notes after the results.", "values": {"mean_charges_e": {"Ag": 0.15, "Au": -0.19}, "mean_basin_volumes_Å3": {"Ag": 16.7, "Au": 19.2}}, "structure": {"cell": {"a": 13.934, "b": 2.83, "c": 7.072, "beta": 116.65}, "sites": [["Ag", "4i", 0.0785, 0, 0.7029], ["Ag", "4i", 0.367, 0, 0.6012], ["Au", "2a", 0, 0, 0], ["Au", "4i", 0.2231, 0, 0.1551]], "relaxed_in": "r²SCAN", "starting_structure": "a calculated one from the Alexandria database"}, "ground_state": {"method": "r²SCAN", "program": "our DFT code", "energy_above_hull_meV_per_atom": 54, "magnetic_order": "none"}, "notes_on_the_results": {"notes": ["The remaining notes are on the crystal's structure and ground state.", "The crystal lies 54 meV per atom above another structure of this formula, one from Alexandria in space group Immm."]}, "run_times": {"this_property": ["Our DFT code, r²SCAN single point with Bader charges (7 atoms, 756 k-points): 49 s on 16 vCPUs (Intel Xeon)."]}}